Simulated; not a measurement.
{"step": "cod* + O* → cyclo[CCH2CH2CHCHCH2CH2CH]* + OH*", "abbreviations": {"cod": "1,5-cyclooctadiene, C8H12"}, "face": "Rh(211)", "about": "Part of a network of reactions for the thermal atomic layer deposition of Rh on itself. The slab was cut from the crystal at rev-vdW-DF2's lattice (a = 3.811 Å), and is 8.4 Å thick, with its lowest 50% of atoms held. It has (111) terraces three atoms wide, between (100) steps. In rev-vdW-DF2's tests of this slab with Cl, CO and an adatom, a finer k-mesh than the energies' moved an energy of adsorption by up to 0.02 eV (1.3%), a wider cell (where the site was the same) by 0.006 eV (0.4%), and more held layers by 0.03 eV (1.7%), where the percentages are of those energies' mean size. The clean slab has no moment in rev-vdW-DF2, but r²SCAN+rVV10 has a magnetic state that is 2 meV an atom lower, which isn't used.", "method": "Plane-wave PAW DFT in our DFT code. rev-vdW-DF2 made the structures and vibrations, from starts that learned potentials proposed, and r²SCAN+rVV10, optB88-vdW and RPBE are single points on those structures. optB88-vdW is close kin to rev-vdW-DF2, so their agreement shows little, and RPBE has no dispersion, so it binds large fragments too weakly. A star marks what is adsorbed. Each fragment is alone in its cell on a clean face, where a film that grows is crowded and rough. Energies are electronic, with no zero-point energy unless they say so. The slab is Rh72, with its lowest 36 atoms held, in a cell of 1.07 nm² by 25 Å, with a dipole correction. Its k-mesh is 2×2 shifted for structures and 3×3 for energies, which are extrapolated from a Gaussian smearing of 0.2 eV. Each energy had a search for lower electronic states. rev-vdW-DF2's also tested for a magnet, and the other methods have spin only where it found one. Wavenumbers are with the slab held still, so by the reduced mass the stretch of a bond to one of its atoms is too low, by up to about half where that atom is much the lighter. Reactants and products are each at their lowest found, and apart, from runs that aren't among those timed here. Atoms count as bonded within 1.22 times the sum of their covalent radii plus 0.1 Å, and hollows of different stacking aren't told apart.", "search": "The learned potential PET-MAD began 18 scans and 40 guesses with the bonds half made, and refined the lowest, which it also tried at 24 other places. Another learned potential climbed from 32 copies of the lowest tops. DFT tried 3 of the lowest paths, and a lower one may exist. Moves between sites and conformers are taken to be faster than the step. One calculator jumped between all these structures, which is the likely cause of any warning on its trajectory's energy.", "known_errors": ["Against 15 barriers of small molecules on Ru, Rh, Ir and NiAl, derived from measurements (three are those of functionals that match molecular beams, one of them RPBE), the mean absolute error was 0.41 eV (46% of the mean size) in rev-vdW-DF2, 0.50 (55%) in r²SCAN+rVV10, 0.35 (39%) in optB88-vdW and 0.16 (18%) in RPBE. On average rev-vdW-DF2 put the 7 from the gas 0.56 eV (77%) too low, the 5 splittings on the surface 0.29 eV (31%) too low and the 3 recombinations 0.28 eV (22%) too high. In rev-vdW-DF2, 29 differences between them of over 0.2 eV (0.87 on average) were 58% off, and 86% had the right sign. So rev-vdW-DF2 missed our pass mark (0.2 eV and 25%, with differences under 50% off and 85% right in sign). RPBE met it. Trends between faces are barely tested. No measured case had a halogen, a precursor or a large ligand, or was on Mo or a silicide.", "A random 162 steps were searched again on PET-MAD alone, about three times as hard and from another seed. In rev-vdW-DF2 its top was over 0.1 eV lower (about 14% of a typical barrier) in 24, and that much higher in 11. Only 10 of the lower ones were converged saddles that lead to the products, and those were at most 0.5 eV lower.", "As a test of the program alone, VASP made r²SCAN+rVV10 single points on the same structures for 1099 steps of smaller fragments without spin. Its barriers differed from our DFT code's by a mean 0.004 eV (0.6% of their mean size), and by at most 0.03."], "outcome": "The top is a saddle that was converged on DFT's forces, with a negative curvature along its mode. DFT relaxations from its two sides gave the structures before and after it. Those could stop at 0.05 eV/Å, so either may be a shelf and no true minimum.", "top_above_the_reactants_eV": {"rev-vdW-DF2": 1.13, "r²SCAN+rVV10": 1.17, "optB88-vdW": 1.2, "RPBE": 1.48, "range": "0.35 eV, 28% of their mean size (0.07 eV without RPBE)"}, "reaction_energy_eV": {"rev-vdW-DF2": -0.33, "r²SCAN+rVV10": -0.44, "optB88-vdW": -0.19, "RPBE": -0.12, "range": "0.32 eV, 119% of their mean size (0.25 eV without RPBE)", "signs": "agree"}, "rates": {"about": "By transition-state theory, at kT/h over the highest in free energy of the top and the two sides, with no tunnelling, diffusion or count of equivalent paths. Where two fragments meet, a constant is per site, and is to be multiplied by both coverages. The adsorbate's atoms vibrate harmonically on a rigid slab, with imaginary modes and those under 50 cm⁻¹ raised to that, which understates the entropy of what is loosely bound.", "°C": [200, 300, 400], "forward": {"rev-vdW-DF2_zero_point_change_to_the_top_eV": -0.21, "rev-vdW-DF2_prefactor_over_the_top_at_300_°C_per_s": "3.2e+12", "log10_rate_constant_per_s": {"rev-vdW-DF2": [2.6, 4.4, 5.7], "r²SCAN+rVV10": [2.2, 4.1, 5.4], "optB88-vdW": [1.9, 3.8, 5.2], "RPBE": [-1.0, 1.4, 3.1], "range": [3.6, 3.0, 2.6], "range_without_RPBE": [0.7, 0.6, 0.5]}}, "backward": {"rev-vdW-DF2_zero_point_change_to_the_top_eV": -0.15, "rev-vdW-DF2_prefactor_over_the_top_at_300_°C_per_s": "4.4e+12", "log10_rate_constant_per_s": {"rev-vdW-DF2": [-1.4, 1.1, 2.8], "r²SCAN+rVV10": [-3.0, -0.2, 1.7], "optB88-vdW": [-0.6, 1.7, 3.4], "RPBE": [-2.9, -0.1, 1.8], "range": [2.4, 1.9, 1.7], "range_without_RPBE": [2.4, 1.9, 1.7]}}}, "in_rev-vdW-DF2": {"apart": {"cod*": "C to 1 Rh (×4)", "O*": "O to 2 Rh", "cyclo[CCH2CH2CHCHCH2CH2CH]*": "C to 2 Rh (×3); H to 1 Rh (×2); C to 1 Rh", "OH*": "O to 2 Rh"}, "along_the_path": {"before": {"eV_against_the_top_on_the_structures_mesh": -0.9, "parting_C3–H4_Å": 1.1, "forming_H4–O21_Å": 2.54, "bonded": "C to 1 Rh (×4); H to 1 Rh; O to 2 Rh"}, "top": {"eV_against_the_top_on_the_structures_mesh": 0.0, "parting_C3–H4_Å": 1.44, "forming_H4–O21_Å": 1.25, "bonded": "C to 1 Rh (×4); O to 2 Rh"}, "after": {"eV_against_the_top_on_the_structures_mesh": -1.13, "parting_C3–H4_Å": 3.59, "forming_H4–O21_Å": 0.98, "bonded": "C to 1 Rh (×3); C to 2 Rh; O to 2 Rh"}}, "at_the_top": {"bonds_to_the_slab_Å": {"C1–Rh(s)": [2.18], "C3–Rh(s)": [2.04], "C11–Rh(s)": [2.16], "C13–Rh(s)": [2.17], "O21–Rh(s)": [1.99, 2.02]}, "own_bonds_Å": {"C1–C3": 1.45, "C3–C5": 1.52, "C5–C8": 1.55, "C8–C11": 1.51, "C11–C13": 1.43, "C13–C15": 1.52, "C1–C18": 1.52, "C15–C18": 1.55, "H4–O21": 1.25}, "bader_charge_e": -0.76, "bader_charges_e": {"C1": -0.12, "C3": -0.24, "C5": 0.04, "C8": 0.02, "C11": -0.11, "C13": -0.1, "C15": 0.05, "C18": 0.04, "O21": -0.86}, "work_function_eV": {"clean": 5.15, "with_it": 4.31}, "d_band_centre_of_the_bonded_atoms_when_clean_eV": -1.71, "largest_move_of_a_slab_atom_Å": 0.16, "wavenumbers_cm-1": "1649i 56 96 121 139 189 212 223 254 270 328 335 352 390 442 492 515 566 625 655 689 746 768 808 818 820 866 941 946 958 1004 1010 1041 1099 1146 1156 1177 1189 1205 1229 1249 1257 1280 1307 1319 1337 1350 1392 1403 1418 1440 1452 2513 2744 2868 2874 2908 2914 2922 2947 2964 2976 3004", "structure_Å": "C1 0.00 0.00 1.31; H2 -0.94 -0.49 0.98; C3 1.15 -0.88 1.26; H4 0.57 -2.19 1.09; C5 2.09 -0.96 2.45; H6 1.50 -0.82 3.37; H7 2.50 -1.98 2.50; C8 3.32 -0.01 2.49; H9 4.16 -0.52 1.91; H10 3.74 -0.03 3.51; C11 3.20 1.43 2.05; H12 4.16 1.96 2.08; C13 2.04 2.25 2.23; H14 2.27 3.32 2.32; C15 0.84 1.82 3.05; H16 1.24 1.30 3.94; H17 0.37 2.73 3.44; C18 -0.30 0.96 2.45; H19 -0.76 0.37 3.27; H20 -1.10 1.63 2.09; O21 -0.11 -3.24 1.17; Rh(s) -0.05 1.00 -0.62; Rh(s) 1.99 -0.74 -0.60; Rh(s) 2.35 1.87 0.11; Rh(s) -1.77 -3.17 0.08; Rh(s) 0.35 -4.88 0.09"}}, "run_times": ["a search for a fragment's poses with the learned potential PET-MAD (92 atoms): 502 s on 16 vCPUs (AMD EPYC).", "a search for a step's saddles with the learned potential PET-MAD (93 atoms): 1,615 s on 16 vCPUs (AMD EPYC).", "rev-vdW-DF2 search for a saddle and its ends in our DFT code, with the learned potential PET-MAD choosing the steps, 2 runs (93 atoms): 755 to 808 s each on 16 vCPUs (Intel Xeon).", "rev-vdW-DF2 relaxation of a slab in our DFT code (72 atoms): 34 s on 16 vCPUs (AMD EPYC).", "rev-vdW-DF2 single point on a slab in our DFT code, with a search for lower electronic states, 3 runs (72 to 93 atoms): 25 to 363 s each on 16 vCPUs (AMD EPYC).", "r²SCAN+rVV10 single point on a slab in our DFT code, with a search for lower electronic states, 2 runs (72 to 93 atoms): 122 to 333 s each on 16 vCPUs (AMD EPYC).", "optB88-vdW single point on a slab in our DFT code, with a search for lower electronic states, 2 runs (72 to 93 atoms): 38 to 56 s each on 16 vCPUs (AMD EPYC).", "RPBE single point on a slab in our DFT code, with a search for lower electronic states, 2 runs (72 to 93 atoms): 29 to 233 s each on 16 vCPUs (AMD EPYC, Intel Xeon).", "searches for saddles and their ends with a learned potential, and not DFT (93 atoms): 20 s on one shared H100.", "rev-vdW-DF2 force constants of an adsorbate by finite differences in our DFT code, 4 runs (93 atoms): 632 to 1,934 s each on 16 vCPUs (AMD EPYC, Intel Xeon)."]}